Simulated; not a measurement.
{"formula": "La3NbO4Se2F2", "space_group": "Pnma", "property": "point defect", "of": {"defect": "O vacancy", "site": ["O", "4c", 0.282, 0.25, 0.3999]}, "method": {"name": "HSE06 supercell at one k-point, with the atoms held where r²SCAN left them after a search in PBEsol, and corrected for its size", "program": "VASP 6.6.1, with our DFT code for the band gap and the permittivities, and pydefect 0.10.1 for the correction", "known_error": "Seven anion vacancies' levels were 0.5 eV from measured ones on average."}, "notes": ["In such a compound of Nb, HSE06's gap may be too wide as well as too narrow, and the levels' depths err with it.", "The remaining notes are on the crystal's structure and ground state.", "The gap in r²SCAN is typically 20 to 30% too narrow, by our tests."], "caution": "Some of these results are doubtful; see the notes after them.", "structure": {"cell": {"a": 11.357, "b": 4.006, "c": 18.173}, "sites": [["La", "4c", 0.004, 0.25, 0.1067], ["La", "4c", 0.0656, 0.25, 0.6987], ["La", "4c", 0.2938, 0.25, 0.9679], ["Nb", "4c", 0.1938, 0.25, 0.3046], ["O", "4c", 0.0547, 0.25, 0.2458], ["O", "4c", 0.282, 0.25, 0.3999], ["O", "4c", 0.3153, 0.25, 0.2398], ["O", "4c", 0.3277, 0.25, 0.8203], ["Se", "4c", 0.007, 0.25, 0.42], ["Se", "4c", 0.2851, 0.25, 0.5915], ["F", "4c", 0.0618, 0.25, 0.8314], ["F", "4c", 0.0692, 0.25, 0.9732]], "relaxed_in": "r²SCAN", "starting_structure": "a calculated one from the Materials Project"}, "values": {"host_band_gap_eV": 2.66, "stable_charges": [2, 1, 0], "further_charges_may_be_stable": true, "transition_levels": [{"charges": "+2/+1", "above_valence_band_eV": 1.56, "below_conduction_band_eV": 1.1}, {"charges": "+1/0", "above_valence_band_eV": 1.95, "below_conduction_band_eV": 0.72}]}, "ground_state": {"method": "r²SCAN", "program": "our DFT code", "energy_above_hull_meV_per_atom": 0, "magnetic_order": "none"}, "notes_on_the_results": {"notes": ["By its imaginary polar vibration the perfect crystal would distort at 0 K, and these numbers are for the undistorted form.", "Charges from +2 to 0 were calculated, in a supercell of 144 atoms whose images lie 11.4 Å apart. There, at one mean-value k-point, away from Γ, VASP relaxed seven defect structures with PBEsol, and then, with r²SCAN, the best at each charge that the defect held. A relaxation stops, often at its first step in the second functional, once it is predicted to gain under 4 meV more in the first or 8 meV in the second, and that gain is counted. One that runs out of steps may have up to 50 meV left. The size correction (after Kumagai and Oba) uses a static permittivity taken as 18 to over 200 by axis. In our DFT code's perturbation theory with r²SCAN a polar vibration is imaginary, at 37i cm⁻¹, so the crystal has no static permittivity of its own, and that vibration is taken as real and very soft. Of three sites it is on the one that is lowest at a charge of +2, by 0.05 and 0.25 eV in PBEsol. Its other charges were started only there, and on another site its levels may differ. Of the four sites that O has, only three were calculated.", "VASP then ran HSE06 on three of the defect's structures and on the perfect cell, with the atoms held. Those are the states that were stable in r²SCAN or might become so, and the hybrid hasn't tested any other charge. The valence-band top is the perfect cell's highest level, moved by r²SCAN's step from its k-point to the true top, and the gap of 2.7 eV is HSE06's by our DFT code.", "As the Fermi level rises through the gap, the defect's charge goes from +2 to +1, then 0. (+2/+1) lies 1.56 eV above the valence-band top and 1.10 eV below the conduction-band bottom. (+1/0) lies 1.95 eV above the valence-band top and 0.72 eV below the conduction-band bottom. No negative state was found to be stable in the gap.", "Counting from the valence-band top, the study from r²SCAN's energies, in the same gap, has (+2/+1) at 1.47 eV; (+1/0) at 1.89 eV.", "At a charge of +2, its nearest Nb (at first 2.00 Å away) moves about 0.25 Å outwards. At a charge of +1, with one unpaired electron and 58% of the atoms' spin on one Nb, its nearest Nb (at first 2.00 Å away) moves about 0.1 Å outwards. At a charge of 0, its nearest Nb (at first 2.00 Å away) moves about 0.05 Å outwards.", "No run was made at a negative charge, since the search stops where PBEsol shows no level of the defect's own for more electrons, so such a state isn't ruled out."]}, "run_times": {"this_property": ["Our DFT code, r²SCAN single point (48 atoms, 12 k-points): 34 s on 4 vCPUs (AMD EPYC).", "Our DFT code, HSE06 single point (48 atoms, 10 k-points): 8.6 min on 32 vCPUs (AMD EPYC).", "Our DFT code, r²SCAN single point with band energies (48 atoms, 24 k-points, bands at 4 k-points): 16 s on 16 vCPUs (AMD EPYC).", "Our DFT code, r²SCAN DFPT Γ-point phonons, permittivity and Born charges with their ground state (48 atoms, 20 k-points, further k-points of its own for the field's response): 6.8 min on 16 vCPUs (AMD EPYC).", "Our DFT code, r²SCAN DFPT Γ-point phonons with their ground state (48 atoms, 72 k-points): 26 min on 16 vCPUs (AMD EPYC).", "pydefect, finite-size charge corrections, 10 runs: 4 to 7 s each on 4 vCPUs, summing to 60 s.", "Its runs, timed or not, include those on the perfect crystal, and the semilocal search for the defect's structures."]}}